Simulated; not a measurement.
{"formula": "Ca6Ge2O", "space_group": "Fm-3m", "property": "electric field gradients and quadrupole couplings", "method": {"name": "r²SCAN", "program": "dft", "known_error": "In our tests on 74 crystals, 83 quadrupole couplings of various elements lay typically 10% from the measured ones, and within 25% four times in five, though small ones can be far off."}, "notes": ["The gradients are for atoms at rest. Vzz is the tensor's principal value of largest size. A coupling is the size of eQVzz/h, for the isotope's tabulated quadrupole moment Q (Stone, IAEA, INDC(NDS)-0833, 2021)."], "values": {"sites": {"Ca": {"Vzz_1e21_V_per_m2": -2.97, "asymmetry": 0.0, "Vzz_axis": "along ⟨100⟩ (towards a neighbouring O)", "isotope": "43Ca", "quadrupole_coupling_size_MHz": 2.93, "highest_NQR_line_MHz": 0.628}, "Ge": {"Vzz_1e21_V_per_m2": 0.0}, "O": {"Vzz_1e21_V_per_m2": 0.0}}}, "structure": {"cell": {"a": 9.562}, "sites": [["Ca", "24e", 0.2461, 0, 0], ["Ge", "8c", 0.25, 0.25, 0.25], ["O", "4a", 0, 0, 0]], "relaxed_in": "r²SCAN", "starting_structure": "a calculated one from the Materials Project"}, "ground_state": {"method": "r²SCAN", "program": "dft", "energy_above_hull_meV_per_atom": 90, "magnetic_order": "none"}, "notes_on_the_results": {"notes": ["Among the atoms of Ca, Vzz lies along 3 different directions.", "The remaining notes are on the crystal's structure and ground state.", "Another structure of this formula, one from Alexandria in space group P2_1/c, lies 25 meV per atom below the crystal.", "At its size, the gap in r²SCAN is typically 20 to 40% too narrow, by our tests, and can be under half the real one."]}, "run_times": {"this_property": ["r²SCAN single point with electric field gradients (9 atoms, 6×6×6 k-mesh): 6 s on 4 vCPUs (AMD EPYC)."]}}